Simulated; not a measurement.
{"formula": "Pt2AgB2", "space_group": "I4/mmm", "property": "Bader charges", "method": {"name": "r²SCAN, with Bader's analysis of the density", "program": "our DFT code", "known_error": "In our tests on over 100 crystals, our DFT code's and VASP's mean charges of an element differed by 0.01 e in the median, and by about 0.3 e at most, in perchlorates, where our DFT code's match a calculation with all the electrons."}, "notes": ["A Bader charge is not an oxidation state: in a salt it's usually smaller, and in an alloy it also counts how the atoms share the space.", "Our own script averages the atoms' charges, and gives any maximum of the density on a bond between two like atoms of a non-metal or metalloid to those atoms.", "Electrons between the atoms, as in an electride, count as an atom's unless the density has a maximum there.", "The values leave out spin–orbit coupling."], "structure": {"cell": {"a": 3.185, "c": 12.568}, "sites": [["Pt", "4e", 0, 0, 0.362], ["Ag", "2a", 0, 0, 0], ["B", "4d", 0, 0.5, 0.25]], "relaxed_in": "r²SCAN", "starting_structure": "a calculated one from the Alexandria database"}, "values": {"mean_charges_e": {"Pt": -0.72, "Ag": 0.02, "B": 0.71}, "mean_basin_volumes_Å3": {"Pt": 18.1, "Ag": 16.2, "B": 5.7}}, "ground_state": {"method": "r²SCAN", "program": "our DFT code", "energy_above_hull_meV_per_atom": 62, "magnetic_order": "none"}, "run_times": {"this_property": ["Our DFT code, r²SCAN single point with Bader charges (5 atoms, 1,600 k-points): 16 s on 4 vCPUs (AMD EPYC)."]}}